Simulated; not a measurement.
{"formula": "Ba6Mo3O14", "space_group": "P3", "property": "lattice thermal conductivity", "of": {"temperature_K": 300}, "method": {"name": "harmonic phonons by finite displacements in r²SCAN+U", "program": "Our DFT code for the forces and phonopy 4.13 for the interpolation, with our own scripts for the force constants and sums", "known_error": "In our tests of r²SCAN, 11 of 136 crystals with a measured structure had an imaginary mode, and in 7 crystals whose lowest mode was at 20i to 73i cm⁻¹, VASP's lay within 9 cm⁻¹ of it."}, "notes": ["The remaining notes are on the crystal's structure and ground state.", "The gap in r²SCAN+U may be too narrow, but a U on Mo or W can also open a gap in a crystal that is really a metal.", "r²SCAN+U can choose the wrong magnetic order, or give one to a crystal that really has none."], "caution": "Some of these results are doubtful; see the notes after them.", "values": {"conductivity_W_per_m_K": null}, "structure": {"cell": {"a": 9.783, "c": 5.071}, "sites": [["Ba", "3d", 0.0044, 0.4312, 0], ["Ba", "3d", 0.3286, 0.2317, 0.5405], ["Mo", "1a", 0, 0, 0.0934], ["Mo", "1b", "1/3", "2/3", 0.5609], ["Mo", "1c", "2/3", "1/3", 0.2677], ["O", "1a", 0, 0, 0.7437], ["O", "1b", "1/3", "2/3", 0.212], ["O", "3d", 0.0597, 0.1917, 0.213], ["O", "3d", 0.2009, 0.7247, 0.685], ["O", "3d", 0.4618, 0.2741, 0.0516], ["O", "3d", 0.523, 0.1281, 0.4831]], "relaxed_in": "r²SCAN+U (U = 2.7 eV on Mo)", "starting_structure": "a calculated one from the Alexandria database"}, "ground_state": {"method": "r²SCAN+U", "program": "our DFT code", "energy_above_hull_meV_per_atom": 94, "magnetic_order": "antiferromagnetic", "kind_of_order_is_decided_in_this_method": false}, "notes_on_the_results": {"notes": ["No conductivity was calculated, since the Boltzmann equation needs every phonon to be real.", "There are imaginary modes at 2 of the 4 wavevectors that were calculated. The lowest calculated mode is 64i cm⁻¹ at A. It has 56% of its kinetic energy on Ba and 42% on O. O moves furthest. So the crystal would distort at 0 K, unless zero-point motion prevents it. Heat can make such a structure stable, which harmonic phonons can't show.", "The remaining notes are on the crystal's structure and ground state.", "Started from a learned potential's guess instead, DFT relaxes the crystal into another form, with space group P1 and 18.38 Å³ per atom, which is 5 meV per atom lower."]}, "run_times": {"this_property": ["Our DFT code, r²SCAN+U single point, 208 runs (spin-polarised): from 37 s to 5.4 min (both of those: 46 atoms, 36 k-points) on 16 vCPUs (AMD EPYC), summing to 7.7 h.", "Our DFT code, PBEsol+U single point, 2 runs (46 atoms, 12 k-points, spin-polarised): 24 to 30 s each on 4 vCPUs (AMD EPYC).", "Our DFT code, PBEsol+U single point (46 atoms, 4×4×4 k-mesh, spin-polarised): 38 s on 16 vCPUs (AMD EPYC).", "Our DFT code, PBEsol+U search for the lowest filling of the orbitals (46 atoms, 3 k-points, spin-polarised, light settings): 2.0 min on 4 vCPUs (AMD EPYC).", "Our DFT code, PBEsol+U relaxation (46 atoms, 12 k-points, spin-polarised, 7 steps): 27 s on 16 vCPUs (AMD EPYC).", "Our DFT code, PBEsol+U single point with band energies, 3 runs (46 atoms, 4×4×4 k-mesh, spin-polarised): from 46 s (bands at 7 k-points) to 1.7 min (bands at 37 k-points) on 16 vCPUs (AMD EPYC), summing to 3.7 min.", "Our DFT code, PBEsol+U DFPT permittivity and Born charges with their ground state (46 atoms, 36 k-points, 48-point k-mesh for the field's response in a reduced basis, spin-polarised): 17 min on 32 vCPUs (AMD EPYC).", "phonopy, phonon spectrum and thermal properties from given force constants (23 atoms): 10 s on 4 vCPUs (AMD EPYC).", "phonopy, phonon density of states from given force constants (23 atoms): 5 s on 4 vCPUs (AMD EPYC).", "Together these used 133 vCPU-hours."]}}